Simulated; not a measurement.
{"formula": "CoS", "space_group": "C2/m", "property": "band gap", "method": {"name": "HSE06, without phonons or spin–orbit coupling", "program": "dft", "known_error": "In our tests on 44 magnetic insulators of 3d metals, HSE06 missed the measured gap, mostly an edge of absorption, by 0.7 eV on average, and was usually too wide."}, "notes": ["Whether the gap is direct is judged in the zone of the magnetic cell, which is twice as large as the crystal's primitive cell and folds its bands.", "HSE06 can open a false gap in a magnetic chalcogenide, pnictide or intermetallic compound of V, Cr, Fe, Co or Ni that is really a metal, or make a real gap far too wide: in one of our tests three times the measured one.", "The remaining notes are on the crystal's structure and ground state.", "Without a U, r²SCAN+rVV10 can turn an insulating sulfide or selenide with moments into a metal, as r²SCAN did GaV₄S₈ in our tests, though most such metals had no gap in HSE06 either.", "r²SCAN+rVV10 can give a metal moments that are too large, or that the real one lacks, and can choose the wrong order."], "caution": "The crystal's structure or ground state is in some doubt; see the notes after the results.", "values": {"band_gap_eV": 0.93, "gap_type": "indirect", "least_direct_gap_eV": 1.41}, "structure": {"cell": {"a": 6.372, "b": 3.527, "c": 6.287, "beta": 110.2}, "sites": [["Co", "4i", 0.1185, 0, 0.3716], ["S", "4i", 0.246, 0, 0.7457]], "relaxed_in": "r²SCAN+rVV10", "starting_structure": "a calculated one from the Alexandria database"}, "ground_state": {"method": "r²SCAN+rVV10", "program": "dft", "energy_above_hull_meV_per_atom": 145, "band_gap_eV": 0.0, "magnetic_order": "antiferromagnetic"}, "notes_on_the_results": {"notes": ["The structure was relaxed as a metal's, since r²SCAN+rVV10 leaves it no gap.", "The remaining notes are on the crystal's structure and ground state.", "The crystal's relaxation began in space group R-3m with 4 atoms in the primitive cell, and didn't keep that symmetry.", "The crystal lies 145 meV per atom above another structure of this formula, one from our own calculations in space group F-43m."]}, "run_times": {"this_property": ["HSE06 single point with band energies, 2 runs (8 atoms, 128 k-points, bands at 7 k-points, spin-polarised): 31 to 36 s each on 16 vCPUs (AMD EPYC).", "PBEsol+U single point, 2 runs (8 atoms, 16 k-points, spin-polarised): 7 s each on 4 vCPUs (Intel Xeon).", "PBEsol+U search for the lowest filling of the orbitals (8 atoms, 16 k-points, spin-polarised, light settings): 27 s on 4 vCPUs (Intel Xeon).", "Together these used 21 vCPU-minutes."]}}